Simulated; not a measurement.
{"formula": "Y3Rh3Ga8", "space_group": "Immm", "property": "optical response and colour of a metal", "method": {"name": "r²SCAN", "program": "dft", "known_error": "In our tests on 21 metals, its reflectance near 633 nm missed the measured one by 4 percentage points in the median, but by 19 to 28 in copper, TiN and AuAl₂, and in an earlier test by 38 in VN."}, "notes": ["The spectrum is that of independent particles, without local fields or spin–orbit coupling. The free electrons' damping isn't calculated, but taken as 0.1 eV. The transitions between bands are smeared by 0.1 eV, and their lifetimes, which would smooth peaks and dips, are left out.", "A reflectance is a flat surface's at normal incidence, and the colour is that of its mirror reflection in daylight. They and ε are means over polarisations. The film is free-standing and has that mean ε, and the sunlight is AM1.5G. The sphere is far smaller than the wavelength, and a value for a range is a mean over photon energy.", "The lowest plasmon is taken as the first energy at which ε₁ rises through zero with an ε₂ under 2, or under 5 if that zero is sharp. The strongest peak of energy loss can lie far higher. Over 8 eV ε₁ often grazes zero, so the plasmon can be many eV wide, and another zero could have counted. Its energy hasn't been tested against measurement."], "values": {"unscreened_plasma_energy_of_free_electrons_eV": 3.11, "least_unscreened_plasma_energy_over_polarisations_eV": 2.3, "polarisation_of_plasmon_and_onset": "along b", "lowest_plasmon_eV": 14.26, "interband_onset_eV": null, "reflectance_percent": {"450 nm": 52, "550 nm": 51, "633 nm": 53, "650 nm": 53}, "permittivity_at_633_nm": {"ε1": 1.8, "ε2": 21}, "interband_ε2": {"0.5 eV": 53, "0.75 eV": 44, "1 eV": 35, "1.25 eV": 25, "1.5 eV": 22, "2 eV": 21, "3 eV": 16, "5 eV": 9.3}, "colour_CIELAB": {"L*": 77, "a*": 3, "b*": 0, "C*": 3}, "sunlight_absorbed_by_an_opaque_piece_percent": 44, "daylight_through_a_10_nm_film_percent": 24, "width_of_hyperbolic_range_eV": 0.0, "absorption_of_a_small_sphere_in_water_um2_per_um3": {"400 to 700 nm": 13, "700 to 1350 nm": 5.5}, "mean_interband_ε2_from_800_to_2500_nm": 34}, "structure": {"cell": {"a": 4.171, "b": 9.724, "c": 12.303}, "sites": [["Y", "2a", 0, 0, 0], ["Y", "4i", 0, 0, 0.3285], ["Rh", "2d", 0.5, 0, 0.5], ["Rh", "4h", 0, 0.2236, 0.5], ["Ga", "8l", 0, 0.2832, 0.122], ["Ga", "8l", 0, 0.3688, 0.3297]], "relaxed_in": "r²SCAN", "starting_structure": "a calculated one from the Materials Project"}, "ground_state": {"method": "r²SCAN", "program": "dft", "energy_above_hull_meV_per_atom": 43, "magnetic_order": "none"}, "notes_on_the_results": {"notes": ["The free electrons' plasma energy is 3.11 eV (3.3 along a, 3.6 along b and 2.3 along c). The plasmon is given for light polarised along b, where the crystal conducts best. That polarisation's ε₁ first rises through zero at 1.58 eV, but with an ε₂ of 18 that is too damped to count as a plasmon. The lowest zero that is sharp, or has little loss, is the plasmon at 14.26 eV.", "For light polarised along b, the ε₂ of the transitions between bands is already over 1 at 0.3 eV, the lowest energy that is looked at, so no onset is given. A clear window, in which it stays under 1 just above the plasmon, is looked for only where the plasmon lies under 5 eV.", "At 633 nm, by axis, ε is −2.9 + 25i along a, 2.1 + 19i along b and 6.2 + 20i along c. Depending on the polarisation, it reflects 59% along a, 51% along b and 50% along c, a contrast of 10 points by the unrounded values.", "The absorption of a small sphere of it in water has no strong, clear peak between 0.5 and 5 eV, but rises to 54 μm² per μm³ by 5 eV. The sphere's plasmon needs ε₁ near −3.5 and a small ε₂.", "From 0.48 eV to 1.58 eV, ε₁ is negative for one polarisation and positive for another, and that is the widest of several such stretches. But to count as hyperbolic it has to be larger in size than ε₂ in both, and no such range is 0.05 eV wide. Within that stretch it comes nearest at 0.68 eV, where ε is −0.65 + 37i along a, −36 + 57i along b and 21 + 47i along c."]}, "run_times": {"this_property": ["r²SCAN single point with independent-particle optics (14 atoms, 288 k-points, 104 empty bands): 42 min on 4 vCPUs (AMD EPYC)."]}}